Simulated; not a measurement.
{"title": "A matched pair for the selective deposition of TaN: Ta(NtBu)(NMe₂)₃, with SiMe₃(NMe₂) as the inhibitor, on Cu(111) and on SiOCH", "precursor": "Ta(NtBu)(NMe₂)₃ [(tert-butylimido)tris(dimethylamido)tantalum]", "inhibitor": "SiMe₃(NMe₂) [(dimethylamino)trimethylsilane]", "co-reactant": "NH₃ [ammonia]", "series": ["Selective deposition: each precursor, after SiMe₃(NMe₂) [(dimethylamino)trimethylsilane], on two surfaces. The first is bare Cu(111), and the second is methylated amorphous SiO₂ (a model of SiOCH), with 2.8 Si–CH₃ and 1.4 OH per nm²"], "method": "Plane-wave PAW DFT, on periodic slabs. Learned potentials quenched any glass and proposed the poses and paths, and r²SCAN+rVV10 refined the lowest, so it gives the structures, bond lengths and charges. The other functionals' energies are single points on those structures, with hybrids only where the slab has a gap. A lower pose or path may exist, and only a few sorts of first reaction were searched. On a layer those were up to three sorts at what is left of the surface, and one attack on the inhibitor.", "known_errors": "Such calculations failed our test of whether they predict a measured selectivity. A kinetic rule, which we fixed beforehand, turned their energies into a call of growth on one surface, on the other, or with no selectivity. It was right for 22 of 50 published cases (44%), where always saying “no selectivity” is right for 25. Of the 25 selective cases it got 6 and had 3 backwards, and it called 9 of the other 25 selective. Where all the functionals agreed it was right for 19 of 38. On 24 further cases it got 11, as does that same guess. This tests the slabs, the energies and that rule together, and says nothing of any one energy's accuracy. The simpler comparisons of rates that are given here weren't tested themselves, and neither they nor the methods' agreement should be read as a forecast of whether or where a film grows. Each surface is one small, ideal patch, which is taken to stay as it is. A rate is that of the most reactive site that was found, however scarce, so a face with few such sites can seem as reactive as one with many. Steps, grain boundaries, dirt, later reactions, the precursor's decomposition in the gas and the growth of nuclei are left out, so a ratio of first steps' rates isn't a film's selectivity. This method's transition states missed our check against measurements: r²SCAN+rVV10 put 18 of 19, mostly of small molecules on silicon and metals, lower against the gas than experiments do, and was off by 0.38 eV on average (76% of their mean size, or 3.7 decades in a rate at 250 °C), and rev-vdW-DF2 by 0.30 eV (59%). A second check judged r²SCAN+rVV10's mean errors by pass marks that we fixed beforehand. Its measurements are mostly of small molecules, and its desorptions mostly of weakly bound ones, near 200 K. The 55 free-energy barriers to desorption from metals were 22% off, mostly too high, which passes, but is no better than guessing one value for all (rev-vdW-DF2 was 30% off, mostly too low, and misses). Without Au and Ag r²SCAN+rVV10's error is 32%, which would miss. The 31 on bare oxides and graphite were 18% off, which passes (rev-vdW-DF2 was 29% off, and misses). The 20 prefactors of desorption were 1.5 decades off, mostly too high, which only just passes, but is no better than guessing one value for all. The 16 free-energy barriers to a first reaction on metals were 26% off, mostly too low, which misses (rev-vdW-DF2 was 26% off, mostly too low, and misses). The 14 free-energy barriers to a layer's decomposition on metals were 51% off, mostly too high, which misses, and is no better than guessing one value for all (rev-vdW-DF2 was 50% off, and misses). The worst was four times too high, in a perfect layer that left its fragments no free site, and 3 more layers gave no value. The 10 chances that a precursor reacts at a collision were 4.2 decades off, too high in 8, which misses, and is no better than guessing one value for all (rev-vdW-DF2 was 4.0 decades off, too high in 8, and misses). About half of those references are our estimates from the dose that saturates a face, whereas the calculation is for its best site. The 12 chances that H₂ or CH₄ reacts at a collision with a metal were 1.6 decades off, too high in 12, which passes (rev-vdW-DF2 was 1.0 decades off, too high in 10, and passes). The 43 full layers' densities were 27% off, which misses. On metals the outcome was right for 42 of 43 molecules that react on heating, and 18 of 27 that leave whole, which misses. Another 5 of its slowest cases hadn't ended. No rate was checked for a precursor of Mo, Ru or Hf, on a native oxide, or for any precursor on a layer. The SiOCH slab may not be in its lowest form. ", "definitions": "Energies are electronic ones, in eV, with no zero-point term. A binding energy, a top and a reaction energy count from the surface and the molecule apart, and are negative where they lie lower. A reaction's top is its highest saddle, or what stands in for one, and its products may lie higher still. Its barrier is that top above the whole molecule's bound state, as it's given. No barrier was searched between that state and the gas or a path's start, so the desorption barrier is taken as the binding's size. A reaction's values are those of the site where its path was followed, and its product may lie lower at another. A table of the fastest reaction's rates takes each method's own fastest at each temperature. But on a layer each reaction's way in from the gas was followed too, and gives the top where it's the harder step. A layer's loss counts from the intact layer, with any co-reactant apart. It's that of one of the better-held molecules, so a weaker one may go sooner, and the last ones later. A method that has no value for it is given r²SCAN+rVV10's in the fates. Those and the uptakes are a freshly dosed layer's, before any co-reactant. A star marks what is bound to the surface, and ·H a molecule or ligand that has taken up a hydrogen.", "rates": {"about": "Rates are by transition-state theory, from each named method's energies on r²SCAN+rVV10's structures, with a value for each temperature. The spread is the range of the methods' logarithms. rev-vdW-DF2 and optB88-vdW are close kin, so their agreement shows little. Gases are ideal, with their translation, rigid rotation, symmetry number and spin. Calculated vibrations are r²SCAN+rVV10's harmonic ones, of the whole molecule and of the surface's light atoms that it engages. A small imaginary one counts as real, and any under 50 cm⁻¹ is raised to that. Estimated vibrations come from a rule of ours, which turns a gas's rigid motions into soft vibrations and is fitted to calculated ones, so their prefactors are only typical ones. On 919 calculated states, most of them outside that fit, it misses the free energy's thermal part by 12% on average (about 13-fold in a rate at 280 °C), and by far more with bulky ligands, so it's shifted to match a like calculated state where there is one. For a bulky precursor that is bonded or reacting on an insulator's layer, that shift instead comes from fits of ours to how tightly its structure is held, made on about 4,000 calculated states. With each face left out in turn, they miss those states' thermal part by 5% on average (about threefold in a rate at 250 °C). They're less sure in the most crowded states, and at a top that is no saddle. Every site is taken to cover 0.2 nm², to match the calculated one, to ignore its neighbours and to trap each molecule that strikes it while it's empty. Desorption follows from that by detailed balance. “At once” marks a constant over kT/h, about 10¹³ s⁻¹, where this theory fails and no spread is given. A reaction's rate is how fast an unreacted site is converted for good, if that were its only reaction. A product can fall back until its by-product leaves, or until a further step uses it up, which is assumed to take a second. Only the time that a site spends unreacted is counted, so a rate can exceed that step's. A reaction with no barrier, whose product lies below the bound molecule, is taken straight from the gas, with no wait as that molecule, so its rate is an upper limit. A layer's group that leaves as a molecule counts as lost only once it's in the gas. An H atom that splits off an arriving molecule on a metal is assumed not to return. The rate includes the wait for a molecule, so it can't exceed the collisions, and methods that all reach that limit may still differ on the barrier. Tunnelling, other conformers and a weakly bound molecule's free gliding are left out, so the spread isn't the whole error. These are single steps on an ideal face, and not rates of growth.", "celsius": [150, 250, 350], "pressures_Pa": {"precursor": 10, "inhibitor": 100, "co-reactant": 100}}, "surfaces": {"Cu(111)": {"is": "bare Cu(111)", "work_function_eV": {"r²SCAN+rVV10": 4.94}}, "SiOCH": {"is": "methylated amorphous SiO₂ (a model of SiOCH), with 2.8 Si–CH₃ and 1.4 OH per nm²", "note": "This is one patch of 1.5 nm² of one glass, whose sites differ from each other and from other patches'. It has strained small rings, and hollows about 5 Å deep. Its methyls are all on top, where a real low-k film also has them inside, and often pores.", "slab's_band_edges_from_the_vacuum_eV": {"r²SCAN+rVV10": {"highest_filled": -7.73, "lowest_empty": -1.43}, "HSE06-D3(BJ)": {"highest_filled": -8.57, "lowest_empty": -1.24}}}}, "precursor_on_the_clean_surfaces": {"Cu(111)": {"cell": "1.48 nm², 108 atoms before the gas, 3×3 k-points and 510 eV", "whole_molecule": {"held_by": "2 bonds between its N and the face's Cu and 4 bonds between its Ta and the face's Cu", "shortest_distances_Å": {"its N to the face's Cu": 2.03, "its Ta to the face's Cu": 2.85}, "its_most_stretched_bond": "Ta–N, by 12%", "bader_charge_of_the_bound_molecule_e": 0.03, "binding_energy_eV": {"r²SCAN+rVV10": -2.03, "rev-vdW-DF2": -1.4, "optB88-vdW": -1.61, "spread": "0.63 eV (31%)"}, "vibrations": "calculated", "desorption": {"log10_prefactor_per_second_at_250_C": 22.7, "log10_rate_constant_per_second": {"r²SCAN+rVV10": [-0.5, 4.0, 7.0], "rev-vdW-DF2": [6.9, 10.0, 12.0], "optB88-vdW": [4.4, 7.9, 10.3], "spread": [7.4, 6.0, 5.0]}}}, "fastest_reaction_by_r²SCAN+rVV10_at_250_C": {"equation": "Ta(NtBu)(NMe₂)₃ → C₁₀H₂₆N₄Ta* + H*, by C–H scission", "doubts": ["Some of these results are doubtful; see the notes after them."], "sort": "scission of one of its C–H bonds", "lengths_at_its_top_Å": {"C–H, parting": 1.56}, "bader_charge_of_the_gas's_atoms_at_its_end_e": -0.35, "barrier_eV": {"r²SCAN+rVV10": 1.02, "rev-vdW-DF2": 0.96, "optB88-vdW": 1.01, "spread": "0.06 eV (6%)"}, "top_eV": {"r²SCAN+rVV10": -1.01, "rev-vdW-DF2": -0.44, "optB88-vdW": -0.61, "spread": "0.57 eV (56%)"}, "reaction_energy_eV": {"r²SCAN+rVV10": -1.63, "rev-vdW-DF2": -0.84, "optB88-vdW": -0.92, "spread": "0.79 eV (48%)"}, "vibrations": "calculated", "log10_prefactor_per_second_at_250_C": 14.1, "notes_on_the_results": {"doubts": ["By r²SCAN+rVV10 at 250 °C its H could return within a second, so its rate holds only if that H is carried off.", "Its reaction energy is that of a lower form of the product, to which no way was calculated."]}}, "log10_rate_of_the_fastest_reaction_per_site_per_second": {"r²SCAN+rVV10": [3.5, 4.1, 3.8], "rev-vdW-DF2": [1.5, 0.3, -0.5], "optB88-vdW": [3.3, 1.9, 0.8], "spread": [2.0, 3.8, 4.3]}, "other_reactions": [{"equation": "Ta(NtBu)(NMe₂)₃ → Ta(NtBu)(NMe₂)₂* + NMe₂*", "doubts": ["Some of these results are doubtful; see the notes after them."], "r²SCAN+rVV10": {"top_eV": -1.39, "reaction_energy_eV": -1.89}, "notes_on_the_results": {"doubts": ["At 250 °C its product mostly falls back.", "Its reaction energy is that of a lower form of the product, to which no way was calculated."]}}]}, "SiOCH": {"cell": "1.45 nm², 109 atoms before the gas, 1×1 k-points and 540 eV", "whole_molecule": {"held_by": "1 bond between its Ta and the face's O and 1 bond between its N and the face's Si", "shortest_distances_Å": {"its Ta to the face's O": 2.17, "its N to the face's Si": 1.96}, "its_most_stretched_bond": "Ta–N, by 15%", "bader_charge_of_the_bound_molecule_e": 0.03, "binding_energy_eV": {"r²SCAN+rVV10": -1.1, "rev-vdW-DF2": -0.9, "optB88-vdW": -1.28, "HSE06-D3(BJ)": -1.15, "ωB97M-V": -1.24, "spread": "0.38 eV (35%)"}, "vibrations": "calculated", "desorption": {"log10_prefactor_per_second_at_250_C": 22.0, "log10_rate_constant_per_second": {"r²SCAN+rVV10": [10.7, 12.9, "at once"], "rev-vdW-DF2": ["at once", "at once", "at once"], "optB88-vdW": [8.5, 11.1, 12.9], "HSE06-D3(BJ)": [10.1, 12.4, "at once"], "ωB97M-V": [9.0, 11.5, "at once"]}}}, "fastest_reaction_by_r²SCAN+rVV10_at_250_C": {"equation": "O–H* + Ta(NtBu)(NMe₂)₃ → O–Ta(NtBu)(NMe₂)₂* + HNMe₂", "doubts": ["Some of these results are doubtful; see the notes after them."], "sort": "exchange of its NMe₂ with the face's O–H", "reaction_energy_with_the_by_product_in_the_gas_eV": {"r²SCAN+rVV10": -1.44, "rev-vdW-DF2": -1.36, "optB88-vdW": -1.66, "HSE06-D3(BJ)": -1.66, "ωB97M-V": -1.55, "spread": "0.30 eV (21%)"}, "desorption_barrier_of_the_by_product_eV": {"r²SCAN+rVV10": 0.68, "rev-vdW-DF2": 0.57, "optB88-vdW": 0.71, "HSE06-D3(BJ)": 0.55, "ωB97M-V": 0.7, "spread": "0.16 eV (24%)"}, "vibrations": "calculated", "notes_on_the_results": {"doubts": ["No barrier was found on the path to its product, so its rate is an upper limit."]}}, "log10_rate_of_the_fastest_reaction_per_site_per_second": {"r²SCAN+rVV10": [4.1, 4.1, 4.0], "rev-vdW-DF2": [4.1, 4.1, 4.0], "optB88-vdW": [4.1, 4.1, 4.0], "HSE06-D3(BJ)": [4.1, 4.1, 4.0], "ωB97M-V": [4.1, 4.1, 4.0], "spread": [0.0, 0.0, 0.0]}, "other_reactions": [{"equation": "O–H* + Ta(NtBu)(NMe₂)₃ → O–Ta(NHtBu)(NMe₂)₃*", "r²SCAN+rVV10": {"top_eV": -0.8, "reaction_energy_eV": -2.04}, "notes_on_the_results": {"doubts": ["At 250 °C its product mostly falls back."]}}]}}, "inhibitor_on_the_clean_surfaces": {"Cu(111)": {"cell": "0.88 nm², 64 atoms before the gas, 4×4 k-points and 510 eV", "whole_molecule": {"held_by": "no bond or hydrogen bond, going by distances", "shortest_distances_Å": {"its N to the face's Cu": 2.36}, "its_most_stretched_bond": "Si–N, by 4%", "bader_charge_of_the_bound_molecule_e": 0.0, "binding_energy_eV": {"r²SCAN+rVV10": -0.93, "rev-vdW-DF2": -0.66, "optB88-vdW": -0.81, "spread": "0.27 eV (29%)"}, "vibrations": "calculated", "desorption": {"log10_prefactor_per_second_at_250_C": 18.0, "log10_rate_constant_per_second": {"r²SCAN+rVV10": [7.8, 9.7, 11.0], "rev-vdW-DF2": [11.0, 12.4, "at once"], "optB88-vdW": [9.2, 10.9, 12.0], "spread": [3.2, 2.7, null]}}}, "fastest_reaction_by_r²SCAN+rVV10_at_250_C": {"equation": "SiMe₃(NMe₂) → C₅H₁₄NSi* + H*, by C–H scission", "doubts": ["Some of these results are doubtful; see the notes after them."], "sort": "scission of one of its C–H bonds", "lengths_at_its_top_Å": {"C–H, parting": 2.1}, "bader_charge_of_the_gas's_atoms_at_its_end_e": -0.26, "barrier_eV": {"r²SCAN+rVV10": 0.96, "rev-vdW-DF2": 0.87, "optB88-vdW": 0.94, "spread": "0.09 eV (9%)"}, "top_eV": {"r²SCAN+rVV10": 0.03, "rev-vdW-DF2": 0.21, "optB88-vdW": 0.13, "spread": "0.18 eV"}, "reaction_energy_eV": {"r²SCAN+rVV10": -0.37, "rev-vdW-DF2": -0.09, "optB88-vdW": -0.17, "spread": "0.28 eV (76%)"}, "vibrations": "calculated", "log10_prefactor_per_second_at_250_C": 13.2, "notes_on_the_results": {"doubts": ["By r²SCAN+rVV10 at 250 °C its H could return within a second, so its rate holds only if that H is carried off."]}}, "log10_rate_of_the_fastest_reaction_per_site_per_second": {"r²SCAN+rVV10": [0.8, 0.7, 0.7], "rev-vdW-DF2": [-1.3, -1.0, -0.8], "optB88-vdW": [-0.3, -0.2, -0.1], "spread": [2.1, 1.7, 1.5]}, "other_reactions": [{"equation": "SiMe₃(NMe₂) → SiMe₃* + NMe₂*", "r²SCAN+rVV10": {"top_eV": 0.87, "reaction_energy_eV": -0.45}}]}, "SiOCH": {"cell": "1.45 nm², 109 atoms before the gas, 1×1 k-points and 540 eV", "whole_molecule": {"held_by": "1 hydrogen bond between its N and the face's H", "shortest_distances_Å": {"its N to the face's H": 1.68}, "bader_charge_of_the_bound_molecule_e": 0.08, "binding_energy_eV": {"r²SCAN+rVV10": -0.84, "rev-vdW-DF2": -0.79, "optB88-vdW": -0.98, "HSE06-D3(BJ)": -0.88, "ωB97M-V": -0.82, "spread": "0.19 eV (23%)"}, "vibrations": "calculated", "desorption": {"log10_prefactor_per_second_at_250_C": 18.2, "log10_rate_constant_per_second": {"r²SCAN+rVV10": [9.3, 11.0, 12.2], "rev-vdW-DF2": [9.9, 11.5, 12.6], "optB88-vdW": [7.6, 9.7, 11.0], "HSE06-D3(BJ)": [8.8, 10.6, 11.8], "ωB97M-V": [9.5, 11.2, 12.3], "spread": [2.3, 1.8, 1.6]}}}, "fastest_reaction_by_r²SCAN+rVV10_at_250_C": {"equation": "O–H* + SiMe₃(NMe₂) → O–SiMe₃* + HNMe₂", "sort": "exchange of its NMe₂ with the face's O–H", "lengths_at_its_top_Å": {"O–H, parting": 1.65, "H–N, forming": 1.05, "Si–O, forming": 2.31}, "barrier_eV": {"r²SCAN+rVV10": 0.56, "rev-vdW-DF2": 0.52, "optB88-vdW": 0.49, "HSE06-D3(BJ)": 0.58, "ωB97M-V": 0.5, "spread": "0.09 eV (16%)"}, "top_eV": {"r²SCAN+rVV10": -0.28, "rev-vdW-DF2": -0.27, "optB88-vdW": -0.49, "HSE06-D3(BJ)": -0.3, "ωB97M-V": -0.32, "spread": "0.22 eV (79%)"}, "reaction_energy_with_the_by_product_in_the_gas_eV": {"r²SCAN+rVV10": -1.0, "rev-vdW-DF2": -0.93, "optB88-vdW": -1.06, "HSE06-D3(BJ)": -1.07, "ωB97M-V": -1.02, "spread": "0.14 eV (14%)"}, "desorption_barrier_of_the_by_product_eV": {"r²SCAN+rVV10": 0.41, "rev-vdW-DF2": 0.4, "optB88-vdW": 0.57, "HSE06-D3(BJ)": 0.46, "ωB97M-V": 0.45, "spread": "0.17 eV (41%)"}, "vibrations": "calculated", "log10_prefactor_per_second_at_250_C": 11.9}, "log10_rate_of_the_fastest_reaction_per_site_per_second": {"r²SCAN+rVV10": [0.6, 0.3, 0.0], "rev-vdW-DF2": [0.5, 0.2, 0.0], "optB88-vdW": [3.0, 2.2, 1.7], "HSE06-D3(BJ)": [0.8, 0.4, 0.2], "ωB97M-V": [1.1, 0.6, 0.4], "spread": [2.5, 2.0, 1.7]}}}, "inhibitor_layers": {"Cu(111)": {"form": "a layer of SiC₅H₁₄N from SiMe₃(NMe₂), held by C–Cu bonds (SiMe₃(NMe₂) → SiC₅H₁₄N* + ½ H₂)", "height_Å": 6.2, "bonds_to_the_face": {"C–Cu": {"for_each_molecule": 1.5, "mean_Å": 2.17}, "N–Cu": {"for_each_molecule": 0.2, "mean_Å": 2.19}}, "share_of_the_face_hidden_from_above": 0.98, "widest_opening_from_above_Å": 0.5, "widest_opening_with_one_missing_Å": 5.2, "energy_of_adding_the_first_eV": {"r²SCAN+rVV10": -0.1, "rev-vdW-DF2": 0.21, "optB88-vdW": 0.15, "spread": "0.31 eV (310%)"}, "notes_on_the_results": {"doubts": ["By r²SCAN+rVV10 this form wouldn't be taken up in 100 s at 100 Pa and then stay for a second, between 100 and 300 °C, so the layer may not form.", "At 200 °C, with the inhibitor at 100 Pa and what it gives off at 0.1 Pa, this layer's free energy is about 2.2 eV a cell above that of the clean face, by r²SCAN+rVV10 and a lone molecule's thermal terms. So it would fill only with more of the inhibitor, or less of that gas."]}}, "SiOCH": {"form": "a layer of SiC₃H₉ from SiMe₃(NMe₂), held by Si–O bonds, in place of some of the face's H (SiMe₃(NMe₂) + H* → SiC₃H₉* + C₂H₇N)", "doubts": ["Some of these results are doubtful; see the notes after them."], "molecules_in_the_cell": 1, "molecules_per_nm2": 0.7, "height_Å": 3.1, "bonds_to_the_face": {"Si–O": {"for_each_molecule": 1.0, "mean_Å": 1.65}}, "share_of_the_face_hidden_from_above": 0.2, "widest_opening_from_above_Å": 10.4, "face's_protons_left_in_the_cell": {"O–H": 1}, "energy_of_adding_the_first_eV": {"r²SCAN+rVV10": -1.0, "rev-vdW-DF2": -0.94, "optB88-vdW": -1.09, "HSE06-D3(BJ)": -1.1, "ωB97M-V": -1.03, "spread": "0.16 eV (16%)"}, "loss_by_NH₃": {"equation": "C₃H₉Si* + NH₃ → C₃H₁₁NSi + H*", "top_eV": {"r²SCAN+rVV10": 1.03, "rev-vdW-DF2": 0.97, "optB88-vdW": 0.95, "HSE06-D3(BJ)": 1.1, "ωB97M-V": 1.06, "spread": "0.15 eV (15%)"}, "reaction_energy_with_the_by_product_in_the_gas_eV": {"r²SCAN+rVV10": 1.0, "rev-vdW-DF2": 0.96, "optB88-vdW": 1.12, "HSE06-D3(BJ)": 1.1, "ωB97M-V": 1.04, "spread": "0.16 eV (16%)"}, "vibrations": "calculated", "log10_rate_per_molecule_per_second": {"r²SCAN+rVV10": [-12.1, -9.6, -7.8], "rev-vdW-DF2": [-11.5, -9.1, -7.4], "optB88-vdW": [-11.2, -8.8, -7.2], "HSE06-D3(BJ)": [-13.0, -10.2, -8.4], "ωB97M-V": [-12.5, -9.9, -8.1], "spread": [1.8, 1.4, 1.2]}}, "notes_on_the_results": {"doubts": ["The layer that we call full hides 20% of the face, not counting the face's own groups, and has an opening 10.4 Å wide. One more molecule can be added, and only our criterion on its energy stops the layer there."]}}}, "precursor_on_a_full_layer": {"Cu(111)": "It wasn't calculated, since this layer isn't shown to stay at any of these temperatures, by any of the methods.", "SiOCH": {"cell": "1.45 nm², with 121 atoms in the slab and its layer, 1×1 k-points and a cutoff of 540 eV", "whole_molecule": {"held_by": "no bond or hydrogen bond, going by distances", "shortest_distances_Å": {"its H to the face's Si": 2.94}, "height_of_its_Ta_above_the_undisturbed_layer's_highest_heavy_atom_Å": 0.3, "bader_charge_of_the_bound_molecule_e": 0.02, "binding_energy_eV": {"r²SCAN+rVV10": -0.93, "rev-vdW-DF2": -0.86, "optB88-vdW": -1.29, "HSE06-D3(BJ)": -1.09, "ωB97M-V": -1.07, "spread": "0.43 eV (46%)"}, "vibrations": "estimated", "desorption": {"log10_prefactor_per_second_at_250_C": 19.8, "log10_rate_constant_per_second": {"r²SCAN+rVV10": [10.0, 11.9, 13.1], "rev-vdW-DF2": [10.9, 12.6, "at once"], "optB88-vdW": [5.8, 8.5, 10.3], "HSE06-D3(BJ)": [8.1, 10.4, 11.9], "ωB97M-V": [8.4, 10.6, 12.0], "spread": [5.1, 4.1, null]}}}, "fastest_reaction_by_r²SCAN+rVV10_at_250_C": {"equation": "O–H* + Ta(NtBu)(NMe₂)₃ → O–Ta(NtBu)(NMe₂)₂* + HNMe₂", "sort": "exchange of its NMe₂ with the face's O–H", "lengths_at_its_top_Å": {"O–H, parting": 1.21, "H–N, forming": 1.27, "Ta–O, forming": 3.02}, "barrier_eV": {"r²SCAN+rVV10": 0.64, "rev-vdW-DF2": 0.65, "optB88-vdW": 0.61, "HSE06-D3(BJ)": 0.69, "ωB97M-V": 0.72, "spread": "0.11 eV (17%)"}, "top_eV": {"r²SCAN+rVV10": -0.29, "rev-vdW-DF2": -0.21, "optB88-vdW": -0.68, "HSE06-D3(BJ)": -0.4, "ωB97M-V": -0.35, "spread": "0.47 eV (162%)"}, "reaction_energy_with_the_by_product_in_the_gas_eV": {"r²SCAN+rVV10": -0.76, "rev-vdW-DF2": -0.67, "optB88-vdW": -1.0, "HSE06-D3(BJ)": -0.93, "ωB97M-V": -0.89, "spread": "0.33 eV (43%)"}, "desorption_barrier_of_the_by_product_eV": {"r²SCAN+rVV10": 0.59, "rev-vdW-DF2": 0.47, "optB88-vdW": 0.7, "HSE06-D3(BJ)": 0.46, "ωB97M-V": 0.64, "spread": "0.24 eV (41%)"}, "vibrations": "calculated and estimated", "log10_prefactor_per_second_at_250_C": 12.6}, "log10_rate_of_the_fastest_reaction_per_site_per_second": {"r²SCAN+rVV10": [-0.1, -0.7, -1.1], "rev-vdW-DF2": [-1.1, -1.6, -1.8], "optB88-vdW": [3.9, 2.9, 2.0], "HSE06-D3(BJ)": [1.1, 0.3, -0.3], "ωB97M-V": [0.6, -0.2, -0.7], "spread": [5.0, 4.5, 3.8]}, "other_reactions": [{"equation": "O–H* + Ta(NtBu)(NMe₂)₃ → O–Ta(NHtBu)(NMe₂)₃*", "r²SCAN+rVV10": {"top_eV": 0.04, "reaction_energy_eV": -1.46}, "notes_on_the_results": {"doubts": ["At 250 °C its product mostly falls back."]}}]}}, "precursor_on_a_layer_with_one_molecule_missing": {"Cu(111)": "It wasn't calculated, since this layer isn't shown to stay at any of these temperatures, by any of the methods.", "SiOCH": "The cell holds one molecule, so this is the clean surface."}, "comparison": {"about": "These are calculated steps on ideal slabs, and no forecast of whether or where a film grows, even where the methods agree. A rule that we built on such steps called 22 of 50 published cases of selective deposition rightly (44%), where always saying “no selectivity” gets 25. What follows comes from the same states as the rates above. The precursor's uptake is how often an empty site gains it for at least a second. Where the bound molecule stays that long, every collision is assumed to count, less any that a calculated saddle before that state turns back. Otherwise it's the collisions times the chance of its likeliest reaction that leaves its central atom there. It has a range where a product can fall back or carry that atom off, or where the whole molecule, if it ignored its neighbours, would fill most sites but leaves within a second, as the further step that uses that state up takes a second or no time. Where r²SCAN+rVV10 has a by-product leave within that second, its calculated exit is the further step, and gives no range. By our own criterion the inhibitor stays where a lone molecule takes the layer's form within 100 s at 100 Pa, and then can't return to the gas within a second. A form that loses an H to a metal, or an acidic one to a bare metallic nitride's N or a metal's adsorbed O (whose hop to the metal is assumed), stays instead unless it's over 0.2 eV uphill in free energy, with that H adsorbed or gone as H₂ at 0.1 Pa, and always where we lack the H's energy. The layer is then taken to be complete, unless heat removes one of its molecules, or takes one over the top of a scission on a metal (other than a β hydrogen's), within a second, which may only thin it, and the precursor then has no rate. Nor has it where a form that wouldn't last crosses such a top, or loses one of two fragments other than H, sooner than it returns to the gas. Otherwise, where no form stays the surface is taken to be clean, though a few molecules may still break there, and where only another form does, whose layer wasn't calculated, the precursor has no rate. A layer is full by our own cut-off on what a further molecule gains, and a missing molecule's site is as it was before the inhibitor came. Further bonds, cross-links and reactions of a molecule's leftover ligands are left out, and only a few sorts of loss were searched. A form that has given off a by-product is assumed not to return, though on a hydroxylated oxide it might, by taking a neighbouring OH's proton.", "the_inhibitor's_fate": {"Cu(111)": {"r²SCAN+rVV10": ["doesn't stay", "doesn't stay", "doesn't stay"], "rev-vdW-DF2": ["doesn't stay", "doesn't stay", "doesn't stay"], "optB88-vdW": ["doesn't stay", "doesn't stay", "doesn't stay"]}, "SiOCH": {"note": "These leave out its decomposition, which has no calculated rate.", "r²SCAN+rVV10": ["stays", "stays", "stays"], "rev-vdW-DF2": ["stays", "stays", "stays"], "optB88-vdW": ["stays", "stays", "stays"], "HSE06-D3(BJ)": ["stays", "stays", "stays"], "ωB97M-V": ["stays", "stays", "stays"]}}, "log10_of_the_precursor's_uptake_on_Cu(111)_over_that_on_SiOCH": {"without the inhibitor": {"r²SCAN+rVV10": [0.0, 0.0, -0.3], "rev-vdW-DF2": ["-2.6 to -1.0", "-3.8 to -2.5", -4.5], "optB88-vdW": [-0.7, "-2.2 to -0.7", "-3.2 to -2.0"], "spread": [2.6, 3.8, 4.2]}}, "at_250_C": {"the inhibitor": "By r²SCAN+rVV10, on Cu(111) the inhibitor doesn't stay, and on SiOCH it stays. On SiOCH one more molecule would still lower the free energy, by about 0.4 eV, so a real layer may be denser, and may block better. On SiOCH the layer that we call full hides only 20% of the face, not counting any groups of the face's own. On SiOCH no rate is given for the layer's loss by heat.", "without the inhibitor": "By r²SCAN+rVV10, on Cu(111) the precursor is taken up by reacting (Ta(NtBu)(NMe₂)₃ → C₁₀H₂₆N₄Ta* + H*, by C–H scission), at about 10^4 s⁻¹. On Cu(111) that holds only if the H that it loses doesn't return. On SiOCH the precursor is taken up by reacting (O–H* + Ta(NtBu)(NMe₂)₃ → O–Ta(NtBu)(NMe₂)₂* + HNMe₂), at about 10^4 s⁻¹. On SiOCH DFT didn't search for a barrier on the way to that path's start, so the rate may be too high. Its calculated uptake is within tenfold on the two by r²SCAN+rVV10, but at least tenfold faster on SiOCH by rev-vdW-DF2, but left undecided between the two by optB88-vdW. It's over 1 s⁻¹ on both by all 3 methods."}}, "run_times": {"about": "Measured hours of all the calculations that this pair draws on, most of which other records share. A card is a GPU.", "programs": ["dft", "dft", "PET-MAD-S 1.6.0", "dft-python", "simple-dftd3 1.7"], "r²SCAN+rVV10": {"core_hours": 2733.92}, "rev-vdW-DF2": {"core_hours": 118.13}, "optB88-vdW": {"core_hours": 175.78}, "HSE06-D3(BJ)": {"core_hours": 20.27, "card_hours": 0.09}, "ωB97M-V": {"core_hours": 77.95, "card_hours": 0.17}, "searches, and other runs": {"core_hours": 538.32, "card_hours": 0.18}}}